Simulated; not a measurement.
{"formula": "Cu2GaAlS4", "space_group": "I-4", "property": "electric field gradients and quadrupole couplings", "method": {"name": "r²SCAN", "program": "dft", "known_error": "In our tests on 74 crystals, 83 quadrupole couplings of various elements lay typically 10% from the measured ones, and within 25% four times in five, though small ones can be far off."}, "notes": ["The gradients are for atoms at rest. Vzz is the tensor's principal value of largest size. A coupling is the size of eQVzz/h, for the isotope's tabulated quadrupole moment Q (Stone, IAEA, INDC(NDS)-0833, 2021). A site's number counts its element's sites in the structure's order.", "The remaining notes are on the crystal's structure and ground state.", "r²SCAN puts Cu's and Ag's filled d levels too high, so such a compound's gap is typically 0.6 to 1.1 eV too narrow, and can close."], "caution": "Some of these results are doubtful; see the notes after them.", "structure": {"cell": {"a": 5.308, "c": 10.49}, "sites": [["Cu", "2a", 0, 0, 0], ["Cu", "2c", 0, 0.5, 0.25], ["Ga", "2b", 0, 0, 0.5], ["Al", "2d", 0, 0.5, 0.75], ["S", "8g", 0.2465, 0.252, 0.626]], "relaxed_in": "r²SCAN", "starting_structure": "a calculated one from the Materials Project"}, "values": {"sites": {"Cu1": {"Vzz_1e21_V_per_m2": 0.8, "asymmetry": 0.0, "Vzz_axis": "along c", "isotope": "63Cu", "quadrupole_coupling_size_MHz": 4.28, "highest_NQR_line_MHz": 2.14}, "Cu2": {"Vzz_1e21_V_per_m2": 0.9, "asymmetry": 0.0, "Vzz_axis": "along c", "isotope": "63Cu", "quadrupole_coupling_size_MHz": 4.8, "highest_NQR_line_MHz": 2.4}, "Ga": {"Vzz_1e21_V_per_m2": -0.61, "asymmetry": 0.0, "isotope": "69Ga", "quadrupole_coupling_size_MHz": 2.52, "highest_NQR_line_MHz": 1.26}, "Al": {"Vzz_1e21_V_per_m2": -0.165, "asymmetry": 0.0, "isotope": "27Al", "quadrupole_coupling_size_MHz": 0.583, "highest_NQR_line_MHz": 0.175}, "S": {"Vzz_1e21_V_per_m2": 6.15, "asymmetry": 0.8, "isotope": "33S", "quadrupole_coupling_size_MHz": 10.3, "highest_NQR_line_MHz": 5.68}}}, "ground_state": {"method": "r²SCAN", "program": "dft", "energy_above_hull_meV_per_atom": 1, "magnetic_order": "none"}, "notes_on_the_results": {"notes": ["By Löwdin's projections, Cu1's d orbitals hold 9.82 electrons, and dxy + dx²−y² − (dxz + dyz)/2 − dz² is +0.01, with z along the axis of Vzz; Cu2's d orbitals hold 9.82 electrons, and dxy + dx²−y² − (dxz + dyz)/2 − dz² is 0.00, with z along the axis of Vzz. These counts move charge from anions to cations, so they compare only between sites with like neighbours, and to about 0.03 electron. A positive imbalance makes Vzz more positive, but uneven p orbitals, which aren't counted, often outweigh it.", "Where the asymmetry is near 1, Vzz's sign and axis say little."]}, "run_times": {"this_property": ["r²SCAN single point with electric field gradients (8 atoms, 245 k-points): 17 s on 4 vCPUs (Intel Xeon).", "r²SCAN single point (8 atoms, 245 k-points): 6 s on 4 vCPUs (AMD EPYC).", "Together these used 92 vCPU-seconds."]}}